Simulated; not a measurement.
{"formula": "LaY3Sc4O12", "space_group": "Pm", "property": "relaxed structure and formation energy", "method": {"name": "r²SCAN", "program": "dft", "known_error": "On oxides and halides in our tests, it missed measured formation enthalpies by 0.07 eV per atom and volumes by 1% on average. Its competing phases and elements may have used any of our builds. Put on one zero, their energies agreed within 0.13 meV per atom in nine of ten, but about one magnetic run in fifty ended in another state."}, "notes": ["A learned potential took the relaxation's first steps, and DFT finished it. No distortion of lower symmetry was looked for, except any that an order of spins or orbitals brings, so the crystal may be unstable against one.", "The hull is built from a list of measured and predicted phases of these elements, in the same method. Most of those were relaxed by a learned potential and then loosely by DFT, which in a few left the potential's cell as it was.", "In our tests the cohesive energies of 22 transition metals missed by 0.4 eV per atom on average, and a compound carries its elements' errors in proportion.", "A label such as Y1 counts that element's sites, in the structure's order.", "Our list of phases has no other structure of this formula, so none was compared.", "The relaxed crystal is itself among the listed phases, one from the Materials Project.", "The gap in r²SCAN is typically 20 to 30% too narrow, by our tests."], "structure": {"cell": {"a": 5.485, "b": 7.959, "c": 5.741, "beta": 90.03}, "sites": [["La", "1a", -0.0026, 0, -0.0031], ["Y", "1a", 0.4645, 0, 0.5071], ["Y", "1b", 0.5029, 0.5, 0.3874], ["Y", "1b", 0.9655, 0.5, 0.8802], ["Sc", "2c", 0.4833, 0.255, 0.9462], ["Sc", "2c", 0.9872, 0.2538, 0.4437], ["O", "1a", 0.5825, 0, 0.8931], ["O", "1a", 0.8588, 0, 0.4116], ["O", "1b", 0.115, 0.5, 0.5], ["O", "1b", 0.3539, 0.5, 0.0059], ["O", "2c", 0.1847, 0.1944, 0.7431], ["O", "2c", 0.3008, 0.1888, 0.2579], ["O", "2c", 0.6844, 0.3206, 0.645], ["O", "2c", 0.7941, 0.3178, 0.139]], "relaxed_in": "r²SCAN", "before_relaxation": {"source": "a calculated one from the Materials Project", "space_group": "Pm", "cell": {"a": 5.53, "b": 8.03, "c": 5.79, "beta": 90.02}, "sites": [["La", "1a", 0, 0, 0], ["Y", "1a", 0.4645, 0, 0.5067], ["Y", "1b", 0.5011, 0.5, 0.3876], ["Y", "1b", 0.9669, 0.5, 0.8839], ["Sc", "2c", 0.4849, 0.2542, 0.946], ["Sc", "2c", 0.9863, 0.2534, 0.4458], ["O", "1a", 0.5886, 0, 0.8927], ["O", "1a", 0.8581, 0, 0.4081], ["O", "1b", 0.114, 0.5, 0.5026], ["O", "1b", 0.3543, 0.5, 0.0059], ["O", "2c", 0.1848, 0.1923, 0.7442], ["O", "2c", 0.2987, 0.1883, 0.2563], ["O", "2c", 0.6823, 0.32, 0.6435], ["O", "2c", 0.7945, 0.3181, 0.1392]]}}, "values": {"formation_energy_eV_per_atom": -3.839, "energy_above_hull_meV_per_atom": 20, "cohesive_energy_eV_per_atom": 7.16, "band_gap_eV": 4.84, "gap_is_direct": true, "least_direct_gap_eV": 4.84, "density_g_per_cm3": 5.15, "volume_Å3_per_atom": 12.53, "magnetic_order": "none", "dimensions_of_bonding": 3, "is_polar": true, "nearest_neighbours_Å": {"Sc–O": 2.07, "Y–O": 2.22, "La–O": 2.35}, "neighbours": {"La": "8 O at 2.35 to 2.88 Å [1 more O at 3.26 Å]", "Y1": "8 O (6 at 2.23 to 2.57 and 2 at 2.93 Å) [1 more O at 3.37 Å]", "Y2": "8 O at 2.22 to 2.81 Å [1 more O at 3.42 Å]", "Y3": "8 O (6 at 2.25 to 2.50 and 2 at 2.82 Å) [1 more O at 3.43 Å]", "Sc1 and Sc2": "6 O at 2.07 to 2.15 Å [ScO₆ octahedron, angles 84 to 95°]", "O1 and O2": "2 Sc at 2.12 to 2.15 Å, 1 Y at 2.23 to 2.31 Å and 1 La at 2.35 to 2.50 Å", "O3 and O4": "2 Sc at 2.10 to 2.11 Å and 2 Y at 2.22 to 2.34 Å", "O5": "2 Sc at 2.07 and 2.09 Å (145° apart), 1 La at 2.36 Å and 2 Y at 2.57 and 2.82 Å", "O6 and O8": "2 Sc at 2.09 to 2.12 Å, 2 Y (1 at 2.26 to 2.28 and 1 at 2.59 to 2.81 Å) and 1 La at 2.70 to 2.88 Å", "O7": "2 Sc at 2.09 and 2.12 Å and 3 Y (1 at 2.28, 1 at 2.50 and 1 at 2.93 Å)"}, "shortest_distances_of_other_pairs_Å": {"Y–Sc": 3.18, "La–Sc": 3.27, "Y–Y": 3.8, "La–Y": 3.81, "Sc–Sc": 3.9}, "lowest_mixture_of_other_formulas": [{"formula": "Y3ScO6", "space_group": "R-3", "share_of_atoms": 0.5, "formation_energy_eV_per_atom": -3.873, "structure_is_by_analogy": true}, {"formula": "Sc2O3", "space_group": "Ia-3", "share_of_atoms": 0.25, "formation_energy_eV_per_atom": -3.857, "structure_is_from": "the Materials Project"}, {"formula": "LaScO3", "space_group": "Pnma", "share_of_atoms": 0.25, "formation_energy_eV_per_atom": -3.833, "structure_is_from": "the Materials Project"}], "energy_above_that_mixture_meV_per_atom": 20}, "notes_on_the_results": {"notes": ["Through its 8 O, La shares faces with 2 Sc, edges with 4 Y and 4 Sc, and corners with 6 Y and 2 Sc. Through its 8 O, Y1 shares faces with 2 Sc, edges with 2 La, 2 Y and 4 Sc, and corners with 2 La, 4 Y and 2 Sc. Through its 8 O, Y2 shares faces with 2 Sc, edges with 4 Y and 4 Sc, and corners with 4 La, 2 Y and 2 Sc. Through its 8 O, Y3 shares faces with 2 Sc, edges with 2 La, 2 Y and 4 Sc, and corners with 6 Y and 2 Sc. Through its 6 O, Sc1 shares faces with 2 Y, edges with 2 La and 2 Y, and corners with 2 Y and 6 Sc (Sc–O–Sc 136 to 146°). Through its 6 O, Sc2 shares faces with 1 La and 1 Y, edges with 4 Y, and corners with 1 La, 1 Y and 6 Sc (Sc–O–Sc 137 to 145°).", "The formation energy is relative to double hcp La, hcp Y (ferromagnetic in r²SCAN, unlike the real metal; the moments lower that metal by about 40 meV per Y atom), hcp Sc (ferromagnetic in r²SCAN, unlike the real metal; the moments lower that metal by about 40 meV per Sc atom) and O₂ molecules.", "No moments survive from a start with parallel spins.", "The band gap is direct, at Γ."]}, "run_times": {"relaxation_and_ground_state": ["The learned potential PET-MAD, first guess at the structure, which DFT may not use (20 atoms): 14 s on 4 vCPUs (Intel Xeon).", "r²SCAN single point, 2 runs (20 atoms): 28 s (36 k-points, spin-polarised) and 59 s (150 k-points) on 4 vCPUs (Intel Xeon 6975P-C).", "r²SCAN relaxation (20 atoms, 36 k-points, 5 steps): 32 s on 4 vCPUs (Intel Xeon Platinum 8488C).", "r²SCAN single point with band energies (20 atoms, 36 k-points, bands at 95 k-points): 16 s on 16 vCPUs (AMD EPYC).", "r²SCAN single point with band energies (20 atoms, 36 k-points, bands at 5 k-points): 16 s on 4 vCPUs (AMD EPYC).", "Together these used 14 vCPU-minutes."]}}